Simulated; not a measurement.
{"formula": "BaCaMgSbP", "space_group": "Cmc2_1", "property": "band gap", "method": {"name": "HSE06, without phonons or spin–orbit coupling, but for the values that name the coupling", "program": "dft", "known_error": "In our tests on 150 semiconductors to which it gave 1 to 4 eV, HSE06 missed the measured gap by 0.3 eV on average, and was up to about 1 eV too narrow in ionic ones."}, "notes": ["The change that spin–orbit coupling makes to the gap is from HSE06 made self-consistent with it.", "In our tests on 16 gaps under 4 eV, HSE06 with the coupling was 0.2 eV narrower than measured on average, and it can be 1 eV narrower in an ionic crystal.", "Coordinates of k are in the reciprocal axes of the conventional cell."], "values": {"band_gap_eV": 1.3, "gap_type": "indirect", "valence_top_at": "Γ", "conduction_bottom_at": "zone-boundary point k = (0, 1, 0)", "least_direct_gap_eV": 1.39, "least_direct_gap_at": "zone-boundary point k = (0, 1, 0)", "band_gap_with_spin_orbit_eV": 1.2, "least_direct_gap_with_spin_orbit_eV": 1.29}, "structure": {"cell": {"a": 4.514, "b": 17.364, "c": 7.668}, "sites": [["Ba", "4a", 0, 0.2166, 0], ["Ca", "4a", 0, 0.0333, 0.3654], ["Mg", "4a", 0, 0.4073, 0.1951], ["Sb", "4a", 0, 0.4344, 0.5741], ["P", "4a", 0, 0.1574, 0.6087]], "relaxed_in": "r²SCAN+rVV10", "starting_structure": "a calculated one from the Open Quantum Materials Database"}, "ground_state": {"method": "r²SCAN+rVV10", "program": "dft", "energy_above_hull_meV_per_atom": 21, "band_gap_eV": 1.03, "band_gap_with_spin_orbit_eV": 0.95, "magnetic_order": "none"}, "run_times": {"this_property": ["HSE06 single point with band energies (10 atoms, 48 k-points, bands at 1 k-point): 26 s on 16 vCPUs (AMD EPYC).", "HSE06 single point (10 atoms, 36 k-points): 17 s on 16 vCPUs (AMD EPYC).", "HSE06+SOC single point (10 atoms, 36 k-points): 78 s on 16 vCPUs (AMD EPYC).", "Together these used 32 vCPU-minutes."]}}